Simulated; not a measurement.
{"formula": "La2Ti2SiO9", "space_group": "C2/m", "property": "Seebeck coefficient against doping and temperature", "of": {"carriers": "electrons"}, "method": {"name": "Boltzmann equation at a constant relaxation time, on r²SCAN's bands with spin–orbit coupling", "program": "The DFT code and BoltzTraP2 26.3.1", "known_error": "In our only tests with gaps over 1 eV in r²SCAN, on three oxides and TiCoSb, whose gaps reach 2.2 eV, it fell short of all 14 measured coefficients, typically by a third."}, "notes": ["BoltzTraP2 interpolated the bands from 129 k-points that symmetry leaves distinct, and misses further points near the edges by about 2 meV.", "Each mass is that of one parabolic band with as many electrons and the same conductivity or Seebeck coefficient.", "While one sign of carrier conducts, the coefficient depends on how the relaxation time changes with energy, and not on its length. The second set of values has scattering in proportion to the density of states, which in doped crystals missed measurements by more, nearly always falling short, and sometimes had the wrong sign.", "The highest power factor is sought among the dopings of 10¹⁷ to 10²¹ per cm³ that give the coefficient the carriers' own sign, and leave the Fermi level within 0.5 eV of the gap.", "Doping only moves the Fermi level in the static crystal's bands, which is crude at 10²¹ per cm³. Phonon drag and polarons are left out, and whether the crystal can be so doped or so heated isn't calculated.", "The remaining notes are on the crystal's structure and ground state.", "In a wide-gap oxide of Ti, V, Nb, Ta, Mo or W, the gap in r²SCAN is typically 0 to 15% below the measured edge of absorption, by our tests."], "caution": "Some of these results are doubtful; see the notes after them.", "values": {"net_doping_per_cm3": [1e+18, 1e+19, 1e+20, 1e+21], "seebeck_coefficient_microvolt_per_K": {"300 K": [-687, -489, -288, -74], "600 K": [-717, -518, -318, -107], "900 K": [-733, -535, -335, -126]}, "seebeck_coefficient_with_scattering_by_density_of_states_microvolt_per_K": {"300 K": [-724, -525, -325, -105], "600 K": [-749, -550, -350, -132], "900 K": [-754, -556, -356, -139]}, "seebeck_coefficient_by_axis_microvolt_per_K": {"best conducting": {"300 K": [-688, -489, -289, -74], "600 K": [-717, -518, -319, -107], "900 K": [-733, -535, -335, -126]}, "second": {"300 K": [-604, -405, -202, 27], "600 K": [-637, -439, -238, -31], "900 K": [-720, -522, -330, -299]}, "third": {"300 K": [-606, -407, -205, 16], "600 K": [-664, -469, -272, -140], "900 K": [-866, -669, -475, -226]}}, "conductivity_over_relaxation_time_1e18_per_ohm_m_s": {"300 K": [0.011, 0.11, 1.1, 11], "600 K": [0.011, 0.11, 1.1, 9.9], "900 K": [0.0097, 0.097, 0.97, 8.9]}, "conductivity_over_relaxation_time_by_axis_1e18_per_ohm_m_s": {"best conducting": {"300 K": [0.033, 0.33, 3.3, 32], "600 K": [0.032, 0.32, 3.1, 30], "900 K": [0.029, 0.29, 2.9, 27]}, "second": {"300 K": [0.00023, 0.0022, 0.02, 0.062], "600 K": [0.00011, 0.0011, 0.01, 0.047], "900 K": [7.7e-05, 0.00076, 0.0073, 0.056]}, "third": {"300 K": [5.2e-05, 0.00052, 0.0047, 0.015], "600 K": [2.7e-05, 0.00027, 0.0025, 0.014], "900 K": [2.9e-05, 0.00029, 0.0029, 0.026]}}, "fermi_level_above_the_conduction_band_bottom_eV": {"300 K": [-0.16, -0.1, -0.04, 0.06], "600 K": [-0.35, -0.23, -0.11, 0.05], "900 K": [-0.55, -0.37, -0.19, 0.04]}, "conductivity_mass_in_electron_masses": {"300 K": [2.5, 2.5, 2.5, 2.7], "600 K": [2.7, 2.7, 2.7, 2.8], "900 K": [2.9, 2.9, 2.9, 3.2]}, "seebeck_mass_in_electron_masses": {"300 K": [4.5, 4.5, 4.3, 2.5], "600 K": [2.8, 2.8, 2.7, 1.9], "900 K": [2.1, 2.1, 2.1, 1.6]}, "highest_power_factor_over_relaxation_time_1e10_W_per_m_K2_s": {"300 K": 12, "600 K": 16, "900 K": 17}, "doping_at_that_power_factor_per_cm3": {"300 K": 3e+20, "600 K": 4e+20, "900 K": 5e+20}, "seebeck_coefficient_at_that_power_factor_microvolt_per_K": {"300 K": -188, "600 K": -191, "900 K": -192}, "gap_of_these_bands_eV": 3.09}, "structure": {"cell": {"a": 17.025, "b": 5.744, "c": 7.66, "beta": 111.09}, "sites": [["La", "4i", 0.1057, 0, 0.6947], ["La", "4i", 0.2114, 0, 0.3042], ["Ti", "4g", 0, 0.2412, 0], ["Ti", "4i", 0.4187, 0, 0.5523], ["Si", "4i", 0.3382, 0, 0.0208], ["O", "4h", 0, 0.2783, 0.5], ["O", "4i", 0.0242, 0, 0.1779], ["O", "4i", 0.2451, 0, 0.8695], ["O", "4i", 0.3463, 0, 0.2368], ["O", "4i", 0.4726, 0, 0.814], ["O", "8j", 0.1169, 0.2576, 0.0126], ["O", "8j", 0.1605, 0.2604, 0.4819]], "relaxed_in": "r²SCAN", "starting_structure": "a measured one from the Crystallography Open Database"}, "ground_state": {"method": "r²SCAN", "program": "dft", "energy_above_hull_meV_per_atom": 0, "magnetic_order": "none"}, "notes_on_the_results": {"notes": ["The bands have a gap of 3.09 eV, against a gap of 3.10 eV without spin–orbit coupling. r²SCAN puts empty f bands too low and filled ones too high, so these results would be unreliable if the narrow f bands of La lay near a band edge, which this calculation doesn't tell.", "Within 0.3 eV of their bottom, the conduction bands have minima at Γ (one valley).", "The values without an axis are for grains of all orientations side by side. In so low a symmetry the axes are the conductivity's principal ones, which are found anew at each doping and temperature. It can conduct under 5% as well along the second and along the third as it does at best, so the coefficient there is of little use."]}, "run_times": {"this_property": ["r²SCAN+SOC single point with band energies, 2 runs (28 atoms, 36 k-points): 42 s (bands at 36 k-points) and 79 s (bands at 125 k-points) on 16 vCPUs (AMD EPYC).", "BoltzTraP2, band interpolation and Boltzmann transport (28 atoms, 24 bands, 129 irreducible k-points): 5 s on 4 vCPUs (Intel Xeon).", "BoltzTraP2, band interpolation and search for valleys (28 atoms, 24 bands, 129 irreducible k-points): 2 s on 4 vCPUs (Intel Xeon).", "Together these used 33 vCPU-minutes."]}}